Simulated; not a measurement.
{"material": "amorphous B₀.₇Hf₀.₃O₁N₀.₄₃ on GaN", "family": "amorphous insulators on GaN and silicon carbide", "design": {"channel": "GaN", "host": "B", "guest": "Hf", "share": 0.3, "nitrogen": 0.3}, "what": "one periodic stack of amorphous B₀.₇Hf₀.₃O₁N₀.₄₃ and GaN(0001), with two interfaces", "formula": "Ga120Hf16B37H18N145O59", "method": "Quenched from the melt with the learned potential PET-MAD, and partly relaxed in r²SCAN with the channel's inner planes held. The barriers use this stack's line-up, HSE06 edges for the channel, and dielectric-dependent PBE0 edges for the vibrating glass. The channel is two mirrored halves, whose backs are capped with hydrogen and face each other across a gap.", "check_against_measurements": {"summary": "Barriers for holes were compared with 18 photoemission values from three groups, mostly of simple oxides on GaN. A change of insulator within one group's values was 0.63 eV off, against 1.03 eV for predicting no change, but among the metal oxides alone it was hardly better than predicting no change. Barriers for electrons failed the same check (1.6 eV off, no better than no change), and oxynitrides, the interface's own dipole and the other properties are unchecked.", "properties": {"barrier for holes": {"bar": "missed, with an error in a change of 0.63 eV, where 0.5 was allowed and predicting no change gives 1.03", "least_change_taken_as_resolved": "0.65 eV"}}, "failed": {"barrier for electrons": "an error in a change of 1.63 eV, against a bar of 0.50 and 1.60 for predicting no change"}}, "known_limit": "Against 12 measured cases on GaN and SiC, ten of this method's conduction edges were within about 0.8 eV, as often high as low. MgO's was about 3 eV too low, and that of an oxide of Al and Ti 1.5 eV too high. So a change in the barrier for electrons between insulators was no better than predicting none.", "caveats": ["By our own rule, a cell is partly crystallised if its cations' strongest Bragg peak is over half a perfect crystal's. Glassy ones have 0.15 to 0.4 of it, and some lie between.", "The hybrid's gaps of these glasses can miss those of real films by about 2 eV either way. Silica's is 9.9 eV against a measured 8.9 (Afanas'ev and Stesmans, 2000), and MgO's barriers on GaN are 2.3 eV for holes and 0.1 for electrons, against a measured 1.2 and 2.8 (Supardan and colleagues, 2019)."], "quench_ps": 13.8, "partly_crystallised": false, "strongest_bragg_peak_of_the_cations": 0.207, "barriers_ev": {"electrons": 2.911, "holes": 0.363}, "r2scan_gap_at_one_k_point_ev": 0.805, "largest_force_left_ev_angstrom": 0.108, "structure_from_learned_potential": {"lattice_angstrom": [[9.567, 5.524, 0.0], [-9.567, 5.524, 0.0], [0.0, 0.0, 47.032]], "sites_fractional": [["Ga", 0.9995, 0.5023, 0.5971], ["Ga", 0.1731, 0.8467, 0.5956], ["Ga", 0.0032, 0.0056, 0.5959], ["Ga", 0.1641, 0.3339, 0.5945], ["Ga", 0.3303, 0.6594, 0.5997], ["Ga", 0.3461, 0.1768, 0.5938], ["Ga", 0.4944, 0.498, 0.5965], ["Ga", 0.6586, 0.8432, 0.5991], ["Ga", 0.4987, 0.0001, 0.5924], ["Ga", 0.676, 0.3381, 0.593], ["Ga", 0.8304, 0.6685, 0.5991], ["Ga", 0.8356, 0.1664, 0.593], ["N", 0.1693, 0.6733, 0.5857], ["N", 0.3361, 0.0061, 0.5801], ["N", 0.1722, 0.1695, 0.583], ["N", 0.329, 0.4997, 0.582], ["N", 0.4898, 0.827, 0.5828], ["N", 0.5107, 0.3431, 0.5808], ["N", 0.6634, 0.673, 0.5862], ["N", 0.833, 0.996, 0.5824], ["N", 0.6692, 0.1647, 0.5807], ["N", 0.8382, 0.5087, 0.5829], ["N", 0.9992, 0.8355, 0.5848], ["N", 0.9984, 0.3365, 0.5816], ["Ga", 0.1682, 0.6675, 0.5424], ["Ga", 0.3334, 0.0005, 0.5397], ["Ga", 0.1675, 0.1671, 0.541], ["Ga", 0.3331, 0.5007, 0.5411], ["Ga", 0.4984, 0.831, 0.5413], ["Ga", 0.5013, 0.3351, 0.5402], ["Ga", 0.6663, 0.6678, 0.5429], ["Ga", 0.8325, 0.9981, 0.541], ["Ga", 0.667, 0.1662, 0.5398], ["Ga", 0.8347, 0.5019, 0.5412], ["Ga", 0.9993, 0.833, 0.5419], ["Ga", 0.9999, 0.3343, 0.5405], ["N", 0.0, 0.5, 0.5277], ["N", 0.1667, 0.8333, 0.5277], ["N", 0.0, 0.0, 0.5277], ["N", 0.1667, 0.3333, 0.5277], ["N", 0.3333, 0.6667, 0.5277], ["N", 0.3333, 0.1667, 0.5277], ["N", 0.5, 0.5, 0.5277], ["N", 0.6667, 0.8333, 0.5277], ["N", 0.5, 0.0, 0.5277], ["N", 0.6667, 0.3333, 0.5277], ["N", 0.8333, 0.6667, 0.5277], ["N", 0.8333, 0.1667, 0.5277], ["Ga", 0.0, 0.5, 0.4861], ["Ga", 0.1667, 0.8333, 0.4861], ["Ga", 0.0, 0.0, 0.4861], ["Ga", 0.1667, 0.3333, 0.4861], ["Ga", 0.3333, 0.6667, 0.4861], ["Ga", 0.3333, 0.1667, 0.4861], ["Ga", 0.5, 0.5, 0.4861], ["Ga", 0.6667, 0.8333, 0.4861], ["Ga", 0.5, 0.0, 0.4861], ["Ga", 0.6667, 0.3333, 0.4861], ["Ga", 0.8333, 0.6667, 0.4861], ["Ga", 0.8333, 0.1667, 0.4861], ["N", 0.1667, 0.6667, 0.4725], ["N", 0.3333, 1.0, 0.4725], ["N", 0.1667, 0.1667, 0.4725], ["N", 0.3333, 0.5, 0.4725], ["N", 0.5, 0.8333, 0.4725], ["N", 0.5, 0.3333, 0.4725], ["N", 0.6667, 0.6667, 0.4725], ["N", 0.8333, 1.0, 0.4725], ["N", 0.6667, 0.1667, 0.4725], ["N", 0.8333, 0.5, 0.4725], ["N", 0.0, 0.8333, 0.4725], ["N", 1.0, 0.3333, 0.4725], ["Ga", 0.1667, 0.6667, 0.4309], ["Ga", 0.3333, 1.0, 0.4309], ["Ga", 0.1667, 0.1667, 0.4309], ["Ga", 0.3333, 0.5, 0.4309], ["Ga", 0.5, 0.8333, 0.4309], ["Ga", 0.5, 0.3333, 0.4309], ["Ga", 0.6667, 0.6667, 0.4309], ["Ga", 0.8333, 1.0, 0.4309], ["Ga", 0.6667, 0.1667, 0.4309], ["Ga", 0.8333, 0.5, 0.4309], ["Ga", 0.0, 0.8333, 0.4309], ["Ga", 1.0, 0.3333, 0.4309], ["N", 0.0, 0.5, 0.4173], ["N", 0.1667, 0.8333, 0.4173], ["N", 0.0, 0.0, 0.4173], ["N", 0.1667, 0.3333, 0.4173], ["N", 0.3333, 0.6667, 0.4173], ["N", 0.3333, 0.1667, 0.4173], ["N", 0.5, 0.5, 0.4173], ["N", 0.6667, 0.8333, 0.4173], ["N", 0.5, 0.0, 0.4173], ["N", 0.6667, 0.3333, 0.4173], ["N", 0.8333, 0.6667, 0.4173], ["N", 0.8333, 0.1667, 0.4173], ["Ga", 0.0, 0.5, 0.3757], ["Ga", 0.1667, 0.8333, 0.3757], ["Ga", 0.0, 0.0, 0.3757], ["Ga", 0.1667, 0.3333, 0.3757], ["Ga", 0.3333, 0.6667, 0.3757], ["Ga", 0.3333, 0.1667, 0.3757], ["Ga", 0.5, 0.5, 0.3757], ["Ga", 0.6667, 0.8333, 0.3757], ["Ga", 0.5, 0.0, 0.3757], ["Ga", 0.6667, 0.3333, 0.3757], ["Ga", 0.8333, 0.6667, 0.3757], ["Ga", 0.8333, 0.1667, 0.3757], ["N", 0.1667, 0.6667, 0.3621], ["N", 0.3333, 1.0, 0.3621], ["N", 0.1667, 0.1667, 0.3621], ["N", 0.3333, 0.5, 0.3621], ["N", 0.5, 0.8333, 0.3621], ["N", 0.5, 0.3333, 0.3621], ["N", 0.6667, 0.6667, 0.3621], ["N", 0.8333, 1.0, 0.3621], ["N", 0.6667, 0.1667, 0.3621], ["N", 0.8333, 0.5, 0.3621], ["N", 0.0, 0.8333, 0.3621], ["N", 1.0, 0.3333, 0.3621], ["H", 0.3333, 1.0, 0.3404], ["H", 0.1667, 0.1667, 0.3404], ["H", 0.3333, 0.5, 0.3404], ["H", 0.5, 0.8333, 0.3404], ["H", 0.6667, 0.6667, 0.3404], ["H", 0.6667, 0.1667, 0.3404], ["H", 0.8333, 0.5, 0.3404], ["H", 0.0, 0.8333, 0.3404], ["H", 1.0, 0.3333, 0.3404], ["Ga", 0.9954, 0.4921, 0.0025], ["Ga", 0.1643, 0.8358, 0.002], ["Ga", 0.0037, 0.0038, 0.9973], ["Ga", 0.17, 0.333, 0.0011], ["Ga", 0.3308, 0.6726, 0.9995], ["Ga", 0.3344, 0.1667, 0.0027], ["Ga", 0.5032, 0.5045, 0.0001], ["Ga", 0.6638, 0.8263, 0.9992], ["Ga", 0.5024, 0.9959, 0.0012], ["Ga", 0.6555, 0.3284, 0.9971], ["Ga", 0.8369, 0.6642, 0.999], ["Ga", 0.8298, 0.1622, 0.0016], ["N", 0.1612, 0.6648, 0.014], ["N", 0.336, 0.9985, 0.014], ["N", 0.1658, 0.1645, 0.0153], ["N", 0.3352, 0.5067, 0.0123], ["N", 0.5, 0.83, 0.0146], ["N", 0.4988, 0.3368, 0.014], ["N", 0.6722, 0.6662, 0.0139], ["N", 0.8329, 0.9959, 0.0124], ["N", 0.6635, 0.1674, 0.0133], ["N", 0.8264, 0.492, 0.013], ["N", 0.9966, 0.8351, 0.0133], ["N", 1.0, 0.3275, 0.014], ["Ga", 0.1664, 0.6666, 0.0556], ["Ga", 0.3339, 0.9998, 0.0557], ["Ga", 0.1658, 0.1656, 0.0558], ["Ga", 0.3342, 0.5015, 0.0548], ["Ga", 0.5003, 0.8326, 0.0555], ["Ga", 0.5009, 0.3345, 0.0554], ["Ga", 0.668, 0.667, 0.0551], ["Ga", 0.8338, 0.9987, 0.0545], ["Ga", 0.666, 0.1676, 0.0551], ["Ga", 0.8313, 0.4988, 0.0548], ["Ga", 0.9986, 0.8339, 0.0549], ["Ga", 0.0003, 0.3322, 0.0557], ["N", 0.0, 0.5, 0.0688], ["N", 0.1667, 0.8333, 0.0688], ["N", 0.0, 0.0, 0.0688], ["N", 0.1667, 0.3333, 0.0688], ["N", 0.3333, 0.6667, 0.0688], ["N", 0.3333, 0.1667, 0.0688], ["N", 0.5, 0.5, 0.0688], ["N", 0.6667, 0.8333, 0.0688], ["N", 0.5, 0.0, 0.0688], ["N", 0.6667, 0.3333, 0.0688], ["N", 0.8333, 0.6667, 0.0688], ["N", 0.8333, 0.1667, 0.0688], ["Ga", 0.0, 0.5, 0.1104], ["Ga", 0.1667, 0.8333, 0.1104], ["Ga", 0.0, 0.0, 0.1104], ["Ga", 0.1667, 0.3333, 0.1104], ["Ga", 0.3333, 0.6667, 0.1104], ["Ga", 0.3333, 0.1667, 0.1104], ["Ga", 0.5, 0.5, 0.1104], ["Ga", 0.6667, 0.8333, 0.1104], ["Ga", 0.5, 0.0, 0.1104], ["Ga", 0.6667, 0.3333, 0.1104], ["Ga", 0.8333, 0.6667, 0.1104], ["Ga", 0.8333, 0.1667, 0.1104], ["N", 0.1667, 0.6667, 0.1241], ["N", 0.3333, 1.0, 0.1241], ["N", 0.1667, 0.1667, 0.1241], ["N", 0.3333, 0.5, 0.1241], ["N", 0.5, 0.8333, 0.1241], ["N", 0.5, 0.3333, 0.1241], ["N", 0.6667, 0.6667, 0.1241], ["N", 0.8333, 1.0, 0.1241], ["N", 0.6667, 0.1667, 0.1241], ["N", 0.8333, 0.5, 0.1241], ["N", 0.0, 0.8333, 0.1241], ["N", 1.0, 0.3333, 0.1241], ["Ga", 0.1667, 0.6667, 0.1657], ["Ga", 0.3333, 1.0, 0.1657], ["Ga", 0.1667, 0.1667, 0.1657], ["Ga", 0.3333, 0.5, 0.1657], ["Ga", 0.5, 0.8333, 0.1657], ["Ga", 0.5, 0.3333, 0.1657], ["Ga", 0.6667, 0.6667, 0.1657], ["Ga", 0.8333, 1.0, 0.1657], ["Ga", 0.6667, 0.1667, 0.1657], ["Ga", 0.8333, 0.5, 0.1657], ["Ga", 0.0, 0.8333, 0.1657], ["Ga", 1.0, 0.3333, 0.1657], ["N", 0.0, 0.5, 0.1793], ["N", 0.1667, 0.8333, 0.1793], ["N", 0.0, 0.0, 0.1793], ["N", 0.1667, 0.3333, 0.1793], ["N", 0.3333, 0.6667, 0.1793], ["N", 0.3333, 0.1667, 0.1793], ["N", 0.5, 0.5, 0.1793], ["N", 0.6667, 0.8333, 0.1793], ["N", 0.5, 0.0, 0.1793], ["N", 0.6667, 0.3333, 0.1793], ["N", 0.8333, 0.6667, 0.1793], ["N", 0.8333, 0.1667, 0.1793], ["Ga", 0.0, 0.5, 0.2209], ["Ga", 0.1667, 0.8333, 0.2209], ["Ga", 0.0, 0.0, 0.2209], ["Ga", 0.1667, 0.3333, 0.2209], ["Ga", 0.3333, 0.6667, 0.2209], ["Ga", 0.3333, 0.1667, 0.2209], ["Ga", 0.5, 0.5, 0.2209], ["Ga", 0.6667, 0.8333, 0.2209], ["Ga", 0.5, 0.0, 0.2209], ["Ga", 0.6667, 0.3333, 0.2209], ["Ga", 0.8333, 0.6667, 0.2209], ["Ga", 0.8333, 0.1667, 0.2209], ["N", 0.1667, 0.6667, 0.2345], ["N", 0.3333, 1.0, 0.2345], ["N", 0.1667, 0.1667, 0.2345], ["N", 0.3333, 0.5, 0.2345], ["N", 0.5, 0.8333, 0.2345], ["N", 0.5, 0.3333, 0.2345], ["N", 0.6667, 0.6667, 0.2345], ["N", 0.8333, 1.0, 0.2345], ["N", 0.6667, 0.1667, 0.2345], ["N", 0.8333, 0.5, 0.2345], ["N", 0.0, 0.8333, 0.2345], ["N", 1.0, 0.3333, 0.2345], ["H", 0.3333, 1.0, 0.2562], ["H", 0.1667, 0.1667, 0.2562], ["H", 0.3333, 0.5, 0.2562], ["H", 0.5, 0.8333, 0.2562], ["H", 0.6667, 0.6667, 0.2562], ["H", 0.6667, 0.1667, 0.2562], ["H", 0.8333, 0.5, 0.2562], ["H", 0.0, 0.8333, 0.2562], ["H", 1.0, 0.3333, 0.2562], ["B", 0.8764, 0.6743, 0.6639], ["Hf", 0.5542, 0.1788, 0.886], ["B", 0.1243, 0.3546, 0.9079], ["O", 0.627, 0.2155, 0.7059], ["Hf", 0.8403, 0.3121, 0.9358], ["O", 0.2007, 0.6133, 0.683], ["O", 0.6795, 0.2874, 0.6312], ["O", 0.997, 0.4846, 0.6357], ["O", 0.3374, 0.1724, 0.8174], ["B", 0.0543, 0.3028, 0.817], ["N", 0.6025, 0.9507, 0.8113], ["Hf", 0.3681, 0.8068, 0.8854], ["Hf", 0.3525, 0.4244, 0.7555], ["O", 0.0228, 0.0218, 0.7041], ["O", 0.2491, 0.203, 0.6778], ["O", 0.2965, 0.4397, 0.676], ["O", 0.4541, 0.3896, 0.7916], ["N", 0.6398, 0.8023, 0.9594], ["Hf", 0.3199, 0.4704, 0.8591], ["N", 0.3235, 0.6043, 0.6402], ["O", 0.5604, 0.8516, 0.903], ["B", 0.5999, 0.4386, 0.7879], ["B", 0.0036, 0.1705, 0.6444], ["B", 0.2666, 0.9553, 0.7326], ["N", 0.42, 0.1595, 0.9174], ["B", 0.7543, 0.4022, 0.7564], ["O", 0.3255, 0.0934, 0.7354], ["B", 0.056, 0.8479, 0.8492], ["O", 0.4431, 0.9885, 0.8696], ["N", 0.4279, 0.4376, 0.634], ["Hf", 0.0521, 0.6543, 0.9409], ["Hf", 0.4445, 0.2053, 0.7027], ["O", 0.8604, 0.6413, 0.9595], ["N", 0.3305, 0.177, 0.9619], ["O", 0.9919, 0.4721, 0.9631], ["O", 0.9994, 0.3099, 0.9165], ["O", 0.7801, 0.6988, 0.8637], ["O", 0.2156, 0.9439, 0.6322], ["O", 0.2603, 0.5284, 0.7555], ["O", 0.1483, 0.842, 0.9628], ["N", 0.2214, 0.238, 0.7793], ["O", 0.4579, 0.06, 0.806], ["O", 0.7317, 0.0717, 0.6753], ["N", 0.4835, 0.0291, 0.6346], ["O", 0.2091, 0.3183, 0.9633], ["B", 0.7605, 0.3211, 0.7072], ["B", 0.3586, 0.4981, 0.6488], ["N", 0.137, 0.8095, 0.8612], ["O", 0.8243, 0.5731, 0.685], ["B", 0.8909, 0.3631, 0.7978], ["N", 0.2468, 0.4017, 0.8969], ["O", 0.334, 0.8773, 0.9251], ["B", 0.7398, 0.0346, 0.6483], ["O", 0.3524, 0.3439, 0.7166], ["Hf", 0.3285, 0.7327, 0.7475], ["B", 0.4583, 0.1594, 0.8233], ["B", 0.5502, 0.1847, 0.634], ["O", 0.5457, 0.5895, 0.7521], ["B", 0.3789, 0.8483, 0.9502], ["Hf", 0.9314, 0.8951, 0.7386], ["O", 0.1804, 0.3731, 0.8285], ["B", 0.6035, 0.6736, 0.947], ["O", 0.5168, 0.5117, 0.8596], ["B", 0.0751, 0.1442, 0.7842], ["O", 0.7978, 0.1493, 0.9625], ["O", 0.4015, 0.8584, 0.7797], ["O", 0.8671, 0.3161, 0.6914], ["O", 0.027, 0.0531, 0.6369], ["B", 0.3536, 0.9068, 0.6886], ["B", 0.5909, 0.7152, 0.7393], ["Hf", 0.6011, 0.7179, 0.8774], ["B", 0.6746, 0.9181, 0.8273], ["N", 0.3993, 0.8334, 0.6679], ["N", 0.6135, 0.3107, 0.9555], ["B", 0.4894, 0.9576, 0.7995], ["N", 0.6281, 0.9134, 0.6355], ["O", 0.6314, 0.6529, 0.9184], ["B", 0.0555, 0.7286, 0.7402], ["B", 0.8516, 0.1764, 0.6895], ["N", 0.7976, 0.4369, 0.7262], ["B", 0.5064, 0.9176, 0.6473], ["O", 0.7342, 0.8011, 0.7356], ["O", 0.9864, 0.8019, 0.6719], ["O", 0.5542, 0.5437, 0.9609], ["N", 0.322, 0.8788, 0.7177], ["N", 0.4212, 0.1978, 0.6329], ["Hf", 0.6698, 0.4634, 0.8491], ["B", 0.8127, 0.4715, 0.8897], ["Hf", 0.6931, 0.5026, 0.9338], ["O", 0.8614, 0.4968, 0.8628], ["B", 0.33, 0.2543, 0.7974], ["O", 0.8598, 0.1301, 0.6323], ["O", 0.0007, 0.1802, 0.8023], ["B", 0.103, 0.7507, 0.8891], ["N", 0.8285, 0.3744, 0.7762], ["N", 0.3378, 0.0238, 0.6764], ["N", 0.8798, 0.5023, 0.917], ["O", 0.5017, 0.7561, 0.7296], ["O", 0.8198, 0.648, 0.6378], ["O", 0.1073, 0.3034, 0.6329], ["B", 0.2975, 0.3303, 0.6898], ["B", 0.2048, 0.1953, 0.9599], ["Hf", 0.1267, 0.9946, 0.6665], ["O", 0.9179, 0.6906, 0.7306], ["O", 0.3051, 0.7156, 0.9611], ["O", 0.9696, 0.8802, 0.8372], ["O", 0.881, 0.1236, 0.7168], ["N", 0.6594, 0.4088, 0.8935], ["O", 0.1018, 0.0616, 0.9085], ["B", 0.8437, 0.5667, 0.7133], ["O", 0.9646, 0.359, 0.8187], ["B", 0.3552, 0.0379, 0.6444], ["O", 0.1095, 0.6521, 0.7458], ["Hf", 0.6894, 0.9774, 0.935], ["Hf", 0.0771, 0.4293, 0.6647], ["B", 0.3106, 0.6845, 0.6648], ["Hf", 0.2179, 0.0003, 0.931], ["B", 0.4628, 0.2217, 0.9448], ["O", 0.4998, 0.9595, 0.9614], ["O", 0.6917, 0.5192, 0.8071], ["O", 0.1515, 0.6634, 0.8984], ["N", 0.0693, 0.0576, 0.9577], ["B", 0.455, 0.3353, 0.6476], ["O", 0.124, 0.8765, 0.7422], ["N", 0.4078, 0.6768, 0.8619], ["O", 0.9967, 0.0211, 0.7697], ["B", 0.0041, 0.0392, 0.929], ["N", 0.9947, 0.2009, 0.6756], ["O", 0.627, 0.3931, 0.7626], ["O", 0.6999, 0.1567, 0.9099], ["B", 0.8298, 0.8172, 0.8479], ["O", 0.5182, 0.358, 0.673], ["O", 0.0541, 0.7988, 0.9108], ["N", 0.5573, 0.2521, 0.8433], ["N", 0.7357, 0.8685, 0.8453], ["B", 0.9784, 0.1174, 0.7005], ["O", 0.8688, 0.9981, 0.923]]}, "structure_after_r2scan": {"lattice_angstrom": [[9.567, 5.524, 0.0], [-9.567, 5.524, 0.0], [0.0, 0.0, 47.032]], "sites_fractional": [["Ga", 0.0008, 0.5028, 0.5976], ["Ga", 0.1744, 0.8475, 0.5967], ["Ga", 0.0047, 0.0058, 0.5968], ["Ga", 0.1649, 0.334, 0.5953], ["Ga", 0.3324, 0.6593, 0.6001], ["Ga", 0.346, 0.1758, 0.5944], ["Ga", 0.4952, 0.4978, 0.5971], ["Ga", 0.66, 0.8439, 0.5995], ["Ga", 0.4998, 0.0004, 0.5931], ["Ga", 0.6769, 0.3384, 0.5935], ["Ga", 0.8322, 0.6695, 0.5992], ["Ga", 0.8367, 0.1666, 0.5937], ["N", 0.1709, 0.6741, 0.5859], ["N", 0.3371, 0.0062, 0.5805], ["N", 0.1731, 0.17, 0.5831], ["N", 0.3298, 0.4993, 0.5822], ["N", 0.4911, 0.8281, 0.5828], ["N", 0.5111, 0.3427, 0.5811], ["N", 0.6642, 0.6731, 0.5863], ["N", 0.8349, 0.9969, 0.5826], ["N", 0.6704, 0.1649, 0.5809], ["N", 0.8389, 0.5085, 0.5831], ["N", 0.0012, 0.8366, 0.5848], ["N", 0.9993, 0.3365, 0.5818], ["Ga", 0.1684, 0.668, 0.5428], ["Ga", 0.3335, 0.0005, 0.5401], ["Ga", 0.1675, 0.1672, 0.5413], ["Ga", 0.333, 0.5005, 0.5413], ["Ga", 0.4984, 0.8312, 0.5415], ["Ga", 0.5015, 0.3352, 0.5405], ["Ga", 0.6663, 0.6679, 0.5431], ["Ga", 0.8329, 0.9982, 0.5413], ["Ga", 0.6672, 0.1663, 0.5401], ["Ga", 0.8348, 0.5019, 0.5415], ["Ga", 0.9997, 0.8334, 0.5422], ["Ga", 0.0, 0.3343, 0.5408], ["N", 0.0, 0.5, 0.5277], ["N", 0.1667, 0.8333, 0.5277], ["N", 0.0, 0.0, 0.5277], ["N", 0.1667, 0.3333, 0.5277], ["N", 0.3333, 0.6667, 0.5277], ["N", 0.3333, 0.1667, 0.5277], ["N", 0.5, 0.5, 0.5277], ["N", 0.6667, 0.8333, 0.5277], ["N", 0.5, 0.0, 0.5277], ["N", 0.6667, 0.3333, 0.5277], ["N", 0.8333, 0.6667, 0.5277], ["N", 0.8333, 0.1667, 0.5277], ["Ga", 0.0, 0.5, 0.4861], ["Ga", 0.1667, 0.8333, 0.4861], ["Ga", 0.0, 0.0, 0.4861], ["Ga", 0.1667, 0.3333, 0.4861], ["Ga", 0.3333, 0.6667, 0.4861], ["Ga", 0.3333, 0.1667, 0.4861], ["Ga", 0.5, 0.5, 0.4861], ["Ga", 0.6667, 0.8333, 0.4861], ["Ga", 0.5, 0.0, 0.4861], ["Ga", 0.6667, 0.3333, 0.4861], ["Ga", 0.8333, 0.6667, 0.4861], ["Ga", 0.8333, 0.1667, 0.4861], ["N", 0.1667, 0.6667, 0.4725], ["N", 0.3333, 1.0, 0.4725], ["N", 0.1667, 0.1667, 0.4725], ["N", 0.3333, 0.5, 0.4725], ["N", 0.5, 0.8333, 0.4725], ["N", 0.5, 0.3333, 0.4725], ["N", 0.6667, 0.6667, 0.4725], ["N", 0.8333, 1.0, 0.4725], ["N", 0.6667, 0.1667, 0.4725], ["N", 0.8333, 0.5, 0.4725], ["N", 0.0, 0.8333, 0.4725], ["N", 1.0, 0.3333, 0.4725], ["Ga", 0.1667, 0.6667, 0.4309], ["Ga", 0.3333, 1.0, 0.4309], ["Ga", 0.1667, 0.1667, 0.4309], ["Ga", 0.3333, 0.5, 0.4309], ["Ga", 0.5, 0.8333, 0.4309], ["Ga", 0.5, 0.3333, 0.4309], ["Ga", 0.6667, 0.6667, 0.4309], ["Ga", 0.8333, 1.0, 0.4309], ["Ga", 0.6667, 0.1667, 0.4309], ["Ga", 0.8333, 0.5, 0.4309], ["Ga", 0.0, 0.8333, 0.4309], ["Ga", 1.0, 0.3333, 0.4309], ["N", 0.0, 0.5, 0.4173], ["N", 0.1667, 0.8333, 0.4173], ["N", 0.0, 0.0, 0.4173], ["N", 0.1667, 0.3333, 0.4173], ["N", 0.3333, 0.6667, 0.4173], ["N", 0.3333, 0.1667, 0.4173], ["N", 0.5, 0.5, 0.4173], ["N", 0.6667, 0.8333, 0.4173], ["N", 0.5, 0.0, 0.4173], ["N", 0.6667, 0.3333, 0.4173], ["N", 0.8333, 0.6667, 0.4173], ["N", 0.8333, 0.1667, 0.4173], ["Ga", 0.0, 0.5, 0.3757], ["Ga", 0.1667, 0.8333, 0.3757], ["Ga", 0.0, 0.0, 0.3757], ["Ga", 0.1667, 0.3333, 0.3757], ["Ga", 0.3333, 0.6667, 0.3757], ["Ga", 0.3333, 0.1667, 0.3757], ["Ga", 0.5, 0.5, 0.3757], ["Ga", 0.6667, 0.8333, 0.3757], ["Ga", 0.5, 0.0, 0.3757], ["Ga", 0.6667, 0.3333, 0.3757], ["Ga", 0.8333, 0.6667, 0.3757], ["Ga", 0.8333, 0.1667, 0.3757], ["N", 0.1667, 0.6667, 0.3621], ["N", 0.3333, 1.0, 0.3621], ["N", 0.1667, 0.1667, 0.3621], ["N", 0.3333, 0.5, 0.3621], ["N", 0.5, 0.8333, 0.3621], ["N", 0.5, 0.3333, 0.3621], ["N", 0.6667, 0.6667, 0.3621], ["N", 0.8333, 1.0, 0.3621], ["N", 0.6667, 0.1667, 0.3621], ["N", 0.8333, 0.5, 0.3621], ["N", 0.0, 0.8333, 0.3621], ["N", 1.0, 0.3333, 0.3621], ["H", 0.3333, 1.0, 0.3404], ["H", 0.1667, 0.1667, 0.3404], ["H", 0.3333, 0.5, 0.3404], ["H", 0.5, 0.8333, 0.3404], ["H", 0.6667, 0.6667, 0.3404], ["H", 0.6667, 0.1667, 0.3404], ["H", 0.8333, 0.5, 0.3404], ["H", 0.0, 0.8333, 0.3404], ["H", 1.0, 0.3333, 0.3404], ["Ga", 0.9959, 0.4918, 0.0021], ["Ga", 0.1639, 0.8348, 0.0016], ["Ga", 0.003, 0.0025, 0.9973], ["Ga", 0.17, 0.332, 0.001], ["Ga", 0.3304, 0.6711, 0.9997], ["Ga", 0.334, 0.1656, 0.0024], ["Ga", 0.5038, 0.5036, 0.9997], ["Ga", 0.6634, 0.8246, 0.9992], ["Ga", 0.5022, 0.9946, 0.0009], ["Ga", 0.655, 0.3274, 0.9969], ["Ga", 0.8372, 0.6625, 0.9985], ["Ga", 0.8298, 0.1615, 0.0013], ["N", 0.1611, 0.6642, 0.0141], ["N", 0.3361, 0.9978, 0.0139], ["N", 0.1657, 0.1636, 0.0154], ["N", 0.3356, 0.5055, 0.0123], ["N", 0.4995, 0.8291, 0.0146], ["N", 0.4981, 0.3358, 0.0141], ["N", 0.6725, 0.6647, 0.014], ["N", 0.8323, 0.995, 0.0125], ["N", 0.6633, 0.1659, 0.0133], ["N", 0.8268, 0.4905, 0.0131], ["N", 0.9965, 0.834, 0.0133], ["N", 0.0002, 0.3269, 0.014], ["Ga", 0.1662, 0.6665, 0.0554], ["Ga", 0.334, 0.9997, 0.0554], ["Ga", 0.1658, 0.1655, 0.0557], ["Ga", 0.3343, 0.5013, 0.0546], ["Ga", 0.5003, 0.8326, 0.0554], ["Ga", 0.5007, 0.3345, 0.0551], ["Ga", 0.6682, 0.6669, 0.0549], ["Ga", 0.8337, 0.9986, 0.0543], ["Ga", 0.6659, 0.1674, 0.0548], ["Ga", 0.8312, 0.4986, 0.0545], ["Ga", 0.9984, 0.8337, 0.0547], ["Ga", 0.0002, 0.3321, 0.0554], ["N", 0.0, 0.5, 0.0688], ["N", 0.1667, 0.8333, 0.0688], ["N", 0.0, 0.0, 0.0688], ["N", 0.1667, 0.3333, 0.0688], ["N", 0.3333, 0.6667, 0.0688], ["N", 0.3333, 0.1667, 0.0688], ["N", 0.5, 0.5, 0.0688], ["N", 0.6667, 0.8333, 0.0688], ["N", 0.5, 0.0, 0.0688], ["N", 0.6667, 0.3333, 0.0688], ["N", 0.8333, 0.6667, 0.0688], ["N", 0.8333, 0.1667, 0.0688], ["Ga", 0.0, 0.5, 0.1104], ["Ga", 0.1667, 0.8333, 0.1104], ["Ga", 0.0, 0.0, 0.1104], ["Ga", 0.1667, 0.3333, 0.1104], ["Ga", 0.3333, 0.6667, 0.1104], ["Ga", 0.3333, 0.1667, 0.1104], ["Ga", 0.5, 0.5, 0.1104], ["Ga", 0.6667, 0.8333, 0.1104], ["Ga", 0.5, 0.0, 0.1104], ["Ga", 0.6667, 0.3333, 0.1104], ["Ga", 0.8333, 0.6667, 0.1104], ["Ga", 0.8333, 0.1667, 0.1104], ["N", 0.1667, 0.6667, 0.1241], ["N", 0.3333, 1.0, 0.1241], ["N", 0.1667, 0.1667, 0.1241], ["N", 0.3333, 0.5, 0.1241], ["N", 0.5, 0.8333, 0.1241], ["N", 0.5, 0.3333, 0.1241], ["N", 0.6667, 0.6667, 0.1241], ["N", 0.8333, 1.0, 0.1241], ["N", 0.6667, 0.1667, 0.1241], ["N", 0.8333, 0.5, 0.1241], ["N", 0.0, 0.8333, 0.1241], ["N", 1.0, 0.3333, 0.1241], ["Ga", 0.1667, 0.6667, 0.1657], ["Ga", 0.3333, 1.0, 0.1657], ["Ga", 0.1667, 0.1667, 0.1657], ["Ga", 0.3333, 0.5, 0.1657], ["Ga", 0.5, 0.8333, 0.1657], ["Ga", 0.5, 0.3333, 0.1657], ["Ga", 0.6667, 0.6667, 0.1657], ["Ga", 0.8333, 1.0, 0.1657], ["Ga", 0.6667, 0.1667, 0.1657], ["Ga", 0.8333, 0.5, 0.1657], ["Ga", 0.0, 0.8333, 0.1657], ["Ga", 1.0, 0.3333, 0.1657], ["N", 0.0, 0.5, 0.1793], ["N", 0.1667, 0.8333, 0.1793], ["N", 0.0, 0.0, 0.1793], ["N", 0.1667, 0.3333, 0.1793], ["N", 0.3333, 0.6667, 0.1793], ["N", 0.3333, 0.1667, 0.1793], ["N", 0.5, 0.5, 0.1793], ["N", 0.6667, 0.8333, 0.1793], ["N", 0.5, 0.0, 0.1793], ["N", 0.6667, 0.3333, 0.1793], ["N", 0.8333, 0.6667, 0.1793], ["N", 0.8333, 0.1667, 0.1793], ["Ga", 0.0, 0.5, 0.2209], ["Ga", 0.1667, 0.8333, 0.2209], ["Ga", 0.0, 0.0, 0.2209], ["Ga", 0.1667, 0.3333, 0.2209], ["Ga", 0.3333, 0.6667, 0.2209], ["Ga", 0.3333, 0.1667, 0.2209], ["Ga", 0.5, 0.5, 0.2209], ["Ga", 0.6667, 0.8333, 0.2209], ["Ga", 0.5, 0.0, 0.2209], ["Ga", 0.6667, 0.3333, 0.2209], ["Ga", 0.8333, 0.6667, 0.2209], ["Ga", 0.8333, 0.1667, 0.2209], ["N", 0.1667, 0.6667, 0.2345], ["N", 0.3333, 1.0, 0.2345], ["N", 0.1667, 0.1667, 0.2345], ["N", 0.3333, 0.5, 0.2345], ["N", 0.5, 0.8333, 0.2345], ["N", 0.5, 0.3333, 0.2345], ["N", 0.6667, 0.6667, 0.2345], ["N", 0.8333, 1.0, 0.2345], ["N", 0.6667, 0.1667, 0.2345], ["N", 0.8333, 0.5, 0.2345], ["N", 0.0, 0.8333, 0.2345], ["N", 1.0, 0.3333, 0.2345], ["H", 0.3333, 1.0, 0.2562], ["H", 0.1667, 0.1667, 0.2562], ["H", 0.3333, 0.5, 0.2562], ["H", 0.5, 0.8333, 0.2562], ["H", 0.6667, 0.6667, 0.2562], ["H", 0.6667, 0.1667, 0.2562], ["H", 0.8333, 0.5, 0.2562], ["H", 0.0, 0.8333, 0.2562], ["H", 1.0, 0.3333, 0.2562], ["B", 0.8836, 0.6779, 0.6639], ["Hf", 0.5581, 0.1765, 0.8864], ["B", 0.1391, 0.358, 0.9086], ["O", 0.6284, 0.2102, 0.7065], ["Hf", 0.853, 0.311, 0.9346], ["O", 0.2009, 0.6136, 0.6824], ["O", 0.6786, 0.2876, 0.6315], ["O", 0.0001, 0.4863, 0.636], ["O", 0.3365, 0.1656, 0.8175], ["B", 0.0644, 0.3065, 0.8169], ["N", 0.6154, 0.9576, 0.8108], ["Hf", 0.3702, 0.8021, 0.8845], ["Hf", 0.363, 0.4273, 0.7571], ["O", 0.0219, 0.0195, 0.7056], ["O", 0.2498, 0.2067, 0.6792], ["O", 0.3, 0.4436, 0.6768], ["O", 0.4589, 0.3855, 0.7926], ["N", 0.6413, 0.8006, 0.9597], ["Hf", 0.3278, 0.4676, 0.8605], ["N", 0.3308, 0.6084, 0.6404], ["O", 0.5615, 0.8464, 0.9031], ["B", 0.6039, 0.4331, 0.7882], ["B", 0.0064, 0.1703, 0.6451], ["B", 0.2704, 0.9522, 0.7336], ["N", 0.4213, 0.1533, 0.9179], ["B", 0.758, 0.4021, 0.756], ["O", 0.3233, 0.0902, 0.7355], ["B", 0.0619, 0.8453, 0.8481], ["O", 0.4518, 0.9865, 0.8699], ["N", 0.4305, 0.439, 0.6348], ["Hf", 0.0633, 0.6544, 0.9397], ["Hf", 0.45, 0.209, 0.7047], ["O", 0.8629, 0.6367, 0.9598], ["N", 0.3292, 0.1741, 0.9617], ["O", 0.9988, 0.4726, 0.9629], ["O", 0.0108, 0.3049, 0.9163], ["O", 0.7873, 0.6973, 0.8638], ["O", 0.2154, 0.9418, 0.6332], ["O", 0.2716, 0.5311, 0.7583], ["O", 0.1507, 0.8405, 0.9627], ["N", 0.2268, 0.2388, 0.7795], ["O", 0.458, 0.0538, 0.807], ["O", 0.7331, 0.0693, 0.6755], ["N", 0.484, 0.0289, 0.635], ["O", 0.2078, 0.3149, 0.9635], ["B", 0.7608, 0.3189, 0.7068], ["B", 0.3619, 0.5004, 0.6496], ["N", 0.1441, 0.8089, 0.8604], ["O", 0.8332, 0.5731, 0.6841], ["B", 0.9104, 0.3767, 0.7957], ["N", 0.2666, 0.4138, 0.8998], ["O", 0.3303, 0.8671, 0.925], ["B", 0.7424, 0.0349, 0.6485], ["O", 0.363, 0.3512, 0.7172], ["Hf", 0.3387, 0.7328, 0.7482], ["B", 0.4591, 0.1552, 0.8239], ["B", 0.5493, 0.1843, 0.6342], ["O", 0.5585, 0.5918, 0.7547], ["B", 0.3787, 0.8431, 0.95], ["Hf", 0.9403, 0.8911, 0.7401], ["O", 0.1831, 0.3611, 0.8313], ["B", 0.6087, 0.6729, 0.9471], ["O", 0.5245, 0.5108, 0.8611], ["B", 0.0806, 0.1464, 0.7844], ["O", 0.8001, 0.1489, 0.9624], ["O", 0.4089, 0.8568, 0.7801], ["O", 0.8679, 0.3152, 0.6907], ["O", 0.0309, 0.0536, 0.6372], ["B", 0.3575, 0.9095, 0.6893], ["B", 0.6009, 0.7141, 0.7405], ["Hf", 0.6084, 0.7171, 0.8774], ["B", 0.6833, 0.9187, 0.8268], ["N", 0.4033, 0.8349, 0.6685], ["N", 0.6123, 0.309, 0.9562], ["B", 0.4977, 0.9579, 0.8001], ["N", 0.6303, 0.9149, 0.6355], ["O", 0.6403, 0.6536, 0.9188], ["B", 0.0633, 0.7228, 0.7399], ["B", 0.8534, 0.1752, 0.6898], ["N", 0.7967, 0.4353, 0.7253], ["B", 0.5086, 0.9184, 0.6478], ["O", 0.744, 0.802, 0.7365], ["O", 0.9899, 0.8059, 0.6724], ["O", 0.5572, 0.5424, 0.9611], ["N", 0.3283, 0.8799, 0.7182], ["N", 0.4197, 0.1968, 0.6332], ["Hf", 0.675, 0.4608, 0.8493], ["B", 0.8179, 0.4669, 0.8898], ["Hf", 0.6965, 0.4994, 0.9337], ["O", 0.8668, 0.493, 0.8629], ["B", 0.3331, 0.2501, 0.7977], ["O", 0.8627, 0.1308, 0.6327], ["O", 0.0056, 0.1834, 0.8019], ["B", 0.1066, 0.7471, 0.8879], ["N", 0.8407, 0.3845, 0.7751], ["N", 0.3416, 0.0269, 0.6772], ["N", 0.8856, 0.4994, 0.9173], ["O", 0.5091, 0.7508, 0.73], ["O", 0.827, 0.6541, 0.6377], ["O", 0.1089, 0.3047, 0.6335], ["B", 0.3036, 0.3352, 0.6909], ["B", 0.2038, 0.1923, 0.9597], ["Hf", 0.131, 0.9993, 0.6682], ["O", 0.927, 0.6881, 0.73], ["O", 0.3044, 0.711, 0.9615], ["O", 0.9735, 0.8757, 0.8362], ["O", 0.8809, 0.1256, 0.7172], ["N", 0.6655, 0.403, 0.8939], ["O", 0.1044, 0.0638, 0.909], ["B", 0.8509, 0.5658, 0.7127], ["O", 0.9891, 0.3778, 0.8162], ["B", 0.3555, 0.0369, 0.6452], ["O", 0.1173, 0.6451, 0.7441], ["Hf", 0.6897, 0.9744, 0.9344], ["Hf", 0.0753, 0.4278, 0.6654], ["B", 0.3137, 0.6868, 0.6649], ["Hf", 0.2184, 0.9971, 0.9302], ["B", 0.4631, 0.219, 0.945], ["O", 0.4989, 0.9553, 0.9613], ["O", 0.6975, 0.5158, 0.807], ["O", 0.1533, 0.6578, 0.8972], ["N", 0.0672, 0.0555, 0.958], ["B", 0.4558, 0.3348, 0.648], ["O", 0.1305, 0.8695, 0.7446], ["N", 0.4151, 0.6743, 0.8618], ["O", 0.0034, 0.0206, 0.7703], ["B", 0.004, 0.0369, 0.9292], ["N", 0.9955, 0.1967, 0.6761], ["O", 0.6273, 0.3841, 0.7628], ["O", 0.7055, 0.1556, 0.91], ["B", 0.8347, 0.8137, 0.8474], ["O", 0.5184, 0.3536, 0.6733], ["O", 0.0598, 0.7969, 0.91], ["N", 0.5568, 0.2499, 0.8438], ["N", 0.7417, 0.8664, 0.845], ["B", 0.9772, 0.1147, 0.7014], ["O", 0.8681, 0.9933, 0.923]]}, "definitions": "The barrier for holes is the channel's valence edge less the insulator's, and that for electrons is the insulator's conduction edge less the channel's. By our own rule, the glass's valence edge passes over one filled level for every 20 anions, which in oxides usually puts it 0.2 to 0.7 eV under the highest, and with nitrogen can put it further. Its conduction edge passes over up to as many empty levels that are spread over fewer than ten atoms.", "run_times": ["r²SCAN and HSE06 on the channel's crystal (4 atoms): 11 s on 16 vCPUs (Intel Xeon).", "melt, quench and vibrations of the glass with PET-MAD, 6 runs (122 atoms): 2,668 to 2,915 s each on 4 vCPUs (AMD EPYC).", "r²SCAN relaxation of the glass in the DFT code, 6 runs (122 atoms): 206 to 900 s each on 16 vCPUs (AMD EPYC).", "levels of the glass in the DFT code, once with HSE06 and twice with dielectric-dependent PBE0, 6 runs (122 atoms): 377 to 585 s each on 16 vCPUs (AMD EPYC, Intel Xeon).", "melt and quench of the insulator on the channel with PET-MAD, 10 runs (305 atoms): 1,310 to 2,922 s each on 16 vCPUs (AMD EPYC).", "r²SCAN relaxation of the stack in the DFT code, 10 runs (395 atoms): 509 to 1,805 s each on 16 vCPUs (Intel Xeon)."]}